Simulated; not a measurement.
{"formula": "Ti3AlC2", "space_group": "P6_3/mmc", "property": "relaxed structure and ground state", "method": {"name": "vdW-DF-cx", "program": "VASP 6.6.1", "in_general": "The crystal is relaxed with density functional theory in VASP, a plane-wave PAW code, using vdW-DF-cx, a nonlocal van der Waals functional, with spin. DFT starts from a learned potential's guess (PET-MAD or PET-OMat) where that lies near the starting structure, and from the starting structure too where the guess goes far. A few collinear magnetic orders are tried wherever a moment survives, and the relaxation keeps the starting symmetry unless such an order lowers it. All this is at 0 K, for perfectly ordered crystals, without zero-point energy, spin–orbit coupling or a Hubbard U. VASP gives the energies, forces and stresses, and our own optimiser moves the atoms and the cell, with the stress corrected for the finite cutoff."}, "structure": {"cell": {"a": 3.058, "c": 18.534}, "sites": [["Ti", "2a", 0, 0, 0], ["Ti", "4f", "1/3", "2/3", 0.127], ["Al", "2b", 0, 0, 0.25], ["C", "4f", "1/3", "2/3", 0.5692]], "relaxed_in": "vdW-DF-cx", "starting_structure": "a calculated one from the Materials Project", "before_relaxation": {"space_group": "P6_3/mmc", "cell": {"a": 3.072, "c": 18.624}, "sites": [["Ti", "2a", 0, 0, 0], ["Ti", "4f", "1/3", "2/3", 0.1274], ["Al", "2b", 0, 0, 0.25], ["C", "4f", "1/3", "2/3", 0.5695]]}}, "values": {"volume_Å3_per_atom": 12.51, "density_g_per_cm3": 4.31, "formation_energy_eV_per_atom": -0.863, "band_gap_eV": 0.0, "magnetic_order": "none"}, "notes_on_the_results": {"notes": ["Relaxed Ti₃AlC₂: space group P6_3/mmc, 12 atoms in the primitive cell, 12.51 Å³ per atom, 4.31 g/cm³", "Neighbours: Ti1 has 6 C at 2.18 Å and 12 Ti (6 at 2.94 and 6 at 3.06 Å) [TiC₆ octahedron]. Ti2 has 3 C at 2.07 Å, 3 Al at 2.88 Å and 9 Ti (3 at 2.94 and 6 at 3.06 Å). Al has 6 Ti at 2.88 Å and 6 Al at 3.06 Å [anticuboctahedron]. C has 6 Ti (3 at 2.07 and 3 at 2.18 Å) [CTi₆ octahedron, angles 88 to 96°].", "Formation energy: −0.863 eV per atom, from ω-Ti (space group P6/mmm; vdW-DF-cx puts this form 14 meV per atom lower than hcp Ti), fcc Al (space group Fm-3m) and graphite (space group P6_3/mmc).", "Magnetism: no moments. No lower state came from starting with parallel spins.", "Band gap (vdW-DF-cx): none, so it is a metal. Its electrons could fill whole bands, but these overlap the next by at least 1.61 eV. The density of states at the Fermi level, averaged over about 0.1 eV, is 0.29 per eV per atom."]}, "run_times": {"this_calculation": ["VASP, vdW-DF-cx single point, 4 runs (12 atoms): from 46 s (36 k-points, spin-polarised, light settings) to 2.2 min (507 k-points) on 16 vCPUs, summing to 6.5 min.", "The learned potential PET-OMat, finite-difference Hessian to precondition DFT's relaxation (12 atoms): 12 s on 4 vCPUs (AMD EPYC).", "VASP, vdW-DF-cx relaxation (12 atoms, 200 k-points, 3 steps): 3.9 min on 16 vCPUs (AMD EPYC).", "VASP, vdW-DF-cx single point with band energies (12 atoms, 507 k-points, bands at 90 k-points): 3.0 min on 16 vCPUs (AMD EPYC).", "Together these used 3.6 vCPU-hours."]}}